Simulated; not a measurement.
{"material": "Cu(001) on Mo-ended SrMoO₃(001) (cubic perovskite structure)", "family": "metal films on metallic oxides", "design": {"metal": "Cu(001)", "substrate": "SrMoO3(001):Mo"}, "interface": "Cu(001) on Mo-ended SrMoO₃(001) (cubic perovskite structure)", "metal_structure": "fcc", "model": "A clean film on a clean face, at 0 K. It is strained to a common cell with at least six of its atoms to a layer, and never to a smaller one or a multiple of that, even where the two lattices match, so it usually meets the face at many different sites. The work of adhesion is the work to part them, or twice the metal's surface energy if that is less. The contact angle follows from it by the Young–Dupré equation.", "method": "r²SCAN+rVV10 with PAW at 450 eV, in the DFT code. The learned potential PET-MAD searched for the face's reconstruction and the film's placing, and DFT relaxed the lowest that it found, with the ceramic's lower half held and the film's outer layers rigid. There is no dipole correction. Each material's crystal and surface energy, and an insulator's band edges, were calculated once beforehand, and aren't among this design's timed runs.", "check_against_measurements": {"summary": "No measurement of wetting was found for these crystals, so the values are unchecked. On insulating oxides and halides, the same method's changes were 0.73 J/m² off, against 0.84 for predicting none.", "properties": {}}, "warnings": ["This face's ending names its highest atoms, or an ionic crystal's highest cation, which needn't make up its whole outer plane."], "caution": "Some of these results are doubtful; see the notes after them.", "work_of_adhesion_J_per_m2": 1.71, "work_to_part_J_per_m2": 1.71, "work_to_part_before_sides_relax_J_per_m2": 2.05, "work_to_part_by_PET_MAD_J_per_m2": 1.25, "given_back_as_sides_relax_J_per_m2": {"film": 0.06, "ceramic": 0.29}, "contact_angle_degrees": 99, "metal_surface_energy_J_per_m2": 2.02, "ceramic_surface_energy_mean_of_both_faces_J_per_m2": 1.56, "first_layer_above_highest_ceramic_atom_angstrom": 2.28, "first_layer_to_nearest_ceramic_atom": {"Cu–Sr": {"least_angstrom": 4.29, "mean_angstrom": 4.5, "film_atoms": 13, "film_atoms_near_the_least": 10, "near_means_within_angstrom": 0.35}, "Cu–O": {"least_angstrom": 2.15, "mean_angstrom": 2.65, "film_atoms": 13, "film_atoms_near_the_least": 4, "near_means_within_angstrom": 0.35}, "Cu–Mo": {"least_angstrom": 2.55, "mean_angstrom": 2.83, "film_atoms": 13, "film_atoms_near_the_least": 9, "near_means_within_angstrom": 0.35}}, "in_the_top_angstrom_of_a_cell_of_the_bare_face": "2 O and 1 Mo", "area_angstrom2": 78.4, "film_principal_strains": [-0.0244, -0.0244], "angle_as_laid_between_film_shortest_in_plane_bond_and_face_shortest_repeat_degrees": 29.7, "k_mesh": [3, 3, 1], "crystals": ["SrMoO₃ is indexed in Pm-3m, with a = 3.961 Å, as DFT relaxed it. It started from the Materials Project's entry mp-18747, which PET-MAD relaxed first."], "structure_relaxed_by_PET_MAD": {"cell_angstrom": [[3.961, 7.922, 0.0], [-7.922, 3.961, 0.0], [0.0, 0.0, 28.794]], "elements": ["Sr", "Sr", "Sr", "Sr", "Sr", "O", "O", "O", "O", "O", "Mo", "Mo", "Mo", "Mo", "Mo", "O", "O", "O", "O", "O", "O", "O", "O", "O", "O", "Sr", "Sr", "Sr", "Sr", "Sr", "O", "O", "O", "O", "O", "Mo", "Mo", "Mo", "Mo", "Mo", "O", "O", "O", "O", "O", "O", "O", "O", "O", "O", "Sr", "Sr", "Sr", "Sr", "Sr", "O", "O", "O", "O", "O", "Mo", "Mo", "Mo", "Mo", "Mo", "O", "O", "O", "O", "O", "O", "O", "O", "O", "O", "Cu", "Cu", "Cu", "Cu", "Cu", "Cu", "Cu", "Cu", "Cu", "Cu", "Cu", "Cu", "Cu", "Cu", "Cu", "Cu", "Cu", "Cu", "Cu", "Cu", "Cu", "Cu", "Cu", "Cu", "Cu", "Cu", "Cu", "Cu", "Cu", "Cu", "Cu", "Cu", "Cu", "Cu", "Cu", "Cu", "Cu", "Cu", "Cu", "Cu", "Cu", "Cu", "Cu", "Cu", "Cu", "Cu", "Cu", "Cu", "Cu", "Cu", "Cu", "Cu"], "positions_angstrom": [[-1.969, 5.946, 5.728], [-1.969, 9.906, 5.728], [-5.93, 5.946, 5.728], [1.992, 5.946, 5.728], [-1.969, 1.985, 5.728], [-3.965, 3.96, 5.5], [-3.965, 7.921, 5.5], [3.957, 7.921, 5.5], [-0.004, 3.96, 5.5], [-0.004, 7.921, 5.5], [-3.962, 3.962, 7.504], [-3.962, 7.923, 7.504], [-0.0, 0.001, 7.504], [-0.0, 3.962, 7.504], [-0.0, 7.923, 7.504], [-1.981, 3.962, 7.519], [-1.981, 7.923, 7.519], [-5.942, 3.962, 7.519], [1.98, 3.962, 7.519], [1.98, 7.923, 7.519], [-3.961, 5.942, 7.52], [-3.961, 9.903, 7.52], [0.0, 1.981, 7.52], [0.0, 5.942, 7.52], [-3.96, 1.981, 7.52], [-1.98, 5.941, 9.514], [-1.98, 9.902, 9.514], [-5.941, 5.942, 9.514], [1.98, 5.941, 9.514], [-1.98, 1.98, 9.514], [-3.961, 3.961, 9.514], [-3.961, 7.922, 9.514], [0.0, 0.0, 9.514], [-0.0, 3.961, 9.514], [-0.0, 7.922, 9.514], [-3.967, 3.967, 11.482], [-3.966, 7.916, 11.484], [0.004, 0.005, 11.483], [0.006, 3.959, 11.484], [-0.002, 7.92, 11.474], [-1.979, 3.962, 11.488], [-1.986, 7.926, 11.461], [-5.942, 3.962, 11.445], [1.982, 3.962, 11.453], [1.985, 7.922, 11.47], [-3.957, 5.942, 11.446], [-3.958, 9.901, 11.485], [0.003, 1.982, 11.455], [0.0, 5.936, 11.456], [-3.957, 1.985, 11.471], [-1.993, 5.921, 13.587], [-2.014, 9.9, 13.586], [-5.949, 5.951, 13.641], [2.014, 5.928, 13.596], [-1.975, 2.026, 13.584], [-3.996, 4.018, 13.454], [-3.995, 7.886, 13.467], [-7.872, 3.99, 13.454], [0.043, 3.939, 13.464], [-0.024, 7.904, 13.411], [-3.988, 3.932, 15.476], [-3.923, 7.911, 15.499], [-7.953, 3.984, 15.471], [0.006, 4.01, 15.489], [0.016, 7.929, 15.403], [-1.983, 3.992, 15.336], [-1.966, 7.856, 15.353], [-5.961, 3.973, 15.482], [-5.923, 7.933, 15.492], [1.974, 7.973, 15.304], [-3.99, 5.928, 15.5], [-3.941, 9.906, 15.351], [-0.016, 2.008, 15.471], [0.074, 5.962, 15.366], [-4.001, 1.978, 15.294], [-4.68, 11.157, 17.916], [-5.984, 13.221, 17.855], [-0.107, 8.086, 18.006], [-1.302, 10.131, 17.863], [-2.46, 12.248, 17.723], [-3.837, 14.336, 17.697], [-5.016, 16.53, 17.875], [0.753, 11.437, 17.936], [-0.329, 13.641, 17.641], [-1.757, 15.739, 17.63], [-6.922, 9.957, 17.767], [1.783, 14.871, 17.786], [-3.535, 9.003, 17.875], [-5.204, 9.426, 19.636], [-6.355, 11.564, 19.703], [-0.588, 6.36, 19.682], [-1.835, 8.52, 19.701], [-3.008, 10.661, 19.666], [-4.199, 12.807, 19.651], [-5.452, 14.902, 19.667], [0.326, 9.764, 19.723], [-0.899, 11.921, 19.653], [-2.092, 14.013, 19.535], [-3.318, 16.098, 19.604], [1.234, 13.14, 19.644], [-0.018, 15.229, 19.6], [-4.701, 11.117, 21.514], [-5.919, 13.25, 21.514], [-0.13, 8.07, 21.514], [-1.349, 10.203, 21.514], [-2.568, 12.336, 21.514], [-3.786, 14.468, 21.514], [-5.005, 16.601, 21.514], [0.784, 11.422, 21.514], [-0.435, 13.554, 21.514], [-1.654, 15.687, 21.514], [-6.833, 9.898, 21.514], [1.698, 14.773, 21.514], [-3.482, 8.984, 21.514], [-5.158, 9.441, 23.294], [-6.376, 11.574, 23.294], [-0.587, 6.394, 23.294], [-1.806, 8.527, 23.294], [-3.025, 10.66, 23.294], [-4.244, 12.793, 23.294], [-5.462, 14.926, 23.294], [0.327, 9.746, 23.294], [-0.892, 11.879, 23.294], [-2.111, 14.011, 23.294], [-3.33, 16.144, 23.294], [1.241, 13.097, 23.294], [0.022, 15.23, 23.294]]}, "structure_relaxed_by_DFT": {"cell_angstrom": [[3.961, 7.922, 0.0], [-7.922, 3.961, 0.0], [0.0, 0.0, 28.794]], "elements": ["Sr", "Sr", "Sr", "Sr", "Sr", "O", "O", "O", "O", "O", "Mo", "Mo", "Mo", "Mo", "Mo", "O", "O", "O", "O", "O", "O", "O", "O", "O", "O", "Sr", "Sr", "Sr", "Sr", "Sr", "O", "O", "O", "O", "O", "Mo", "Mo", "Mo", "Mo", "Mo", "O", "O", "O", "O", "O", "O", "O", "O", "O", "O", "Sr", "Sr", "Sr", "Sr", "Sr", "O", "O", "O", "O", "O", "Mo", "Mo", "Mo", "Mo", "Mo", "O", "O", "O", "O", "O", "O", "O", "O", "O", "O", "Cu", "Cu", "Cu", "Cu", "Cu", "Cu", "Cu", "Cu", "Cu", "Cu", "Cu", "Cu", "Cu", "Cu", "Cu", "Cu", "Cu", "Cu", "Cu", "Cu", "Cu", "Cu", "Cu", "Cu", "Cu", "Cu", "Cu", "Cu", "Cu", "Cu", "Cu", "Cu", "Cu", "Cu", "Cu", "Cu", "Cu", "Cu", "Cu", "Cu", "Cu", "Cu", "Cu", "Cu", "Cu", "Cu", "Cu", "Cu", "Cu", "Cu", "Cu", "Cu"], "positions_angstrom": [[-1.969, 5.946, 5.728], [-1.969, 9.906, 5.728], [-5.93, 5.946, 5.728], [1.992, 5.946, 5.728], [-1.969, 1.985, 5.728], [-3.965, 3.96, 5.5], [-3.965, 7.921, 5.5], [3.957, 7.921, 5.5], [-0.004, 3.96, 5.5], [-0.004, 7.921, 5.5], [-3.962, 3.962, 7.504], [-3.962, 7.923, 7.504], [-0.0, 0.001, 7.504], [-0.0, 3.962, 7.504], [-0.0, 7.923, 7.504], [-1.981, 3.962, 7.519], [-1.981, 7.923, 7.519], [-5.942, 3.962, 7.519], [1.98, 3.962, 7.519], [1.98, 7.923, 7.519], [-3.961, 5.942, 7.52], [-3.961, 9.903, 7.52], [0.0, 1.981, 7.52], [0.0, 5.942, 7.52], [-3.96, 1.981, 7.52], [-1.98, 5.941, 9.514], [-1.98, 9.902, 9.514], [-5.941, 5.942, 9.514], [1.98, 5.941, 9.514], [-1.98, 1.98, 9.514], [-3.961, 3.961, 9.514], [-3.961, 7.922, 9.514], [0.0, 0.0, 9.514], [0.0, 3.961, 9.514], [0.0, 7.922, 9.514], [-3.969, 3.966, 11.468], [-3.966, 7.919, 11.47], [-0.0, 0.008, 11.467], [0.002, 3.962, 11.47], [-0.003, 7.924, 11.467], [-1.983, 3.964, 11.474], [-1.987, 7.929, 11.45], [-5.946, 3.963, 11.432], [1.98, 3.962, 11.443], [1.981, 7.92, 11.456], [-3.962, 5.943, 11.433], [-3.966, 9.904, 11.476], [-0.001, 1.986, 11.44], [-0.006, 5.94, 11.449], [-3.96, 1.986, 11.458], [-1.99, 5.922, 13.571], [-2.015, 9.902, 13.57], [-5.953, 5.956, 13.614], [2.008, 5.942, 13.575], [-1.985, 2.025, 13.58], [-4.015, 4.009, 13.419], [-3.989, 7.874, 13.433], [-7.892, 4.011, 13.418], [0.039, 3.948, 13.431], [-0.017, 7.912, 13.388], [-4.004, 3.936, 15.464], [-3.932, 7.904, 15.488], [-7.96, 3.99, 15.455], [0.007, 4.011, 15.479], [0.002, 7.928, 15.404], [-1.998, 3.989, 15.26], [-1.973, 7.849, 15.332], [-5.967, 3.98, 15.47], [-5.933, 7.928, 15.492], [1.964, 7.982, 15.29], [-4.007, 5.929, 15.502], [-3.951, 9.914, 15.262], [-0.016, 2.004, 15.459], [0.067, 5.963, 15.349], [-4.024, 1.979, 15.274], [-4.68, 11.149, 17.867], [-5.975, 13.217, 17.809], [-0.1, 8.068, 17.951], [-1.291, 10.126, 17.806], [-2.468, 12.254, 17.709], [-3.831, 14.355, 17.695], [-5.008, 16.548, 17.831], [0.758, 11.428, 17.883], [-0.342, 13.632, 17.639], [-1.741, 15.734, 17.626], [-6.895, 9.946, 17.764], [1.775, 14.856, 17.76], [-3.513, 8.994, 17.836], [-5.19, 9.43, 19.601], [-6.358, 11.559, 19.664], [-0.593, 6.367, 19.645], [-1.82, 8.526, 19.656], [-3.004, 10.652, 19.622], [-4.202, 12.799, 19.602], [-5.457, 14.901, 19.624], [0.333, 9.753, 19.676], [-0.892, 11.91, 19.6], [-2.09, 14.008, 19.52], [-3.317, 16.1, 19.561], [1.243, 13.129, 19.604], [-0.008, 15.226, 19.554], [-4.698, 11.113, 21.467], [-5.917, 13.246, 21.467], [-0.128, 8.066, 21.467], [-1.347, 10.199, 21.467], [-2.566, 12.332, 21.467], [-3.784, 14.465, 21.467], [-5.003, 16.598, 21.467], [0.786, 11.418, 21.467], [-0.433, 13.551, 21.467], [-1.651, 15.684, 21.467], [-6.831, 9.894, 21.467], [1.7, 14.77, 21.467], [-3.48, 8.98, 21.467], [-5.155, 9.437, 23.247], [-6.374, 11.57, 23.247], [-0.585, 6.39, 23.247], [-1.804, 8.523, 23.247], [-3.022, 10.656, 23.247], [-4.241, 12.789, 23.247], [-5.46, 14.922, 23.247], [0.329, 9.742, 23.247], [-0.89, 11.875, 23.247], [-2.108, 14.008, 23.247], [-3.327, 16.14, 23.247], [1.243, 13.094, 23.247], [0.024, 15.226, 23.247]]}, "notes_on_the_results": {"known_limit": "There is no Hubbard U, and no spin unless the metal is a magnet, so the oxide's metal ions at the cut face may be poorly described. "}, "run_times": ["search of a film's placings with PET-MAD (127 atoms): 73 s on 16 vCPUs (AMD EPYC).", "r²SCAN+rVV10 relaxation of a slab, 5 runs (52 to 127 atoms): 42 to 407 s each on 16 vCPUs (AMD EPYC)."]}